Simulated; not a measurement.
{"formula": "ZrSe2S", "space_group": "P2_1/m", "property": "band gap", "method": {"name": "HSE06, without phonons or spin–orbit coupling, but for the values that name the coupling", "program": "dft", "known_error": "In our tests on 150 semiconductors to which it gave 1 to 4 eV, HSE06 missed the measured gap by 0.3 eV on average, and was up to about 1 eV too narrow in ionic ones."}, "notes": ["In our tests on 16 gaps under 4 eV, HSE06 with the coupling was 0.2 eV narrower than measured on average, and it can be 1 eV narrower in an ionic crystal.", "Coordinates of k are in the reciprocal axes of the conventional cell."], "structure": {"cell": {"a": 5.341, "b": 3.728, "c": 9.595, "beta": 100.37}, "sites": [["Zr", "2e", 0.2014, 0.25, 0.342], ["Se", "2e", 0.0626, 0.25, 0.8388], ["Se", "2e", 0.7344, 0.25, 0.4454], ["S", "2e", 0.6404, 0.25, 0.8118]], "relaxed_in": "r²SCAN+rVV10", "starting_structure": "a calculated one from the Open Quantum Materials Database"}, "values": {"band_gap_eV": 1.26, "gap_type": "indirect", "valence_top_at": "Γ", "conduction_bottom_at": "zone-boundary point k = (0, 0, 0.5)", "least_direct_gap_eV": 1.34, "least_direct_gap_at": "zone-boundary point k = (0, 0, 0.5)", "band_gap_with_spin_orbit_eV": 1.21}, "ground_state": {"method": "r²SCAN+rVV10", "program": "dft", "energy_above_hull_meV_per_atom": 45, "band_gap_eV": 0.83, "magnetic_order": "none"}, "notes_on_the_results": {"notes": ["The gap with spin–orbit coupling is HSE06's, less the 0.05 eV that the coupling takes from the gap in r²SCAN on this structure.", "The remaining notes are on the crystal's structure and ground state.", "The crystal lies 45 meV per atom above another structure of this formula, one from OQMD in space group P2_1/m too but with its atoms arranged differently."]}, "run_times": {"this_property": ["HSE06 single point with band energies (8 atoms, 80 k-points, bands at 4 k-points): 23 s on 16 vCPUs (AMD EPYC).", "r²SCAN single point, 2 runs (8 atoms): 6 s (50 k-points) and 15 s (210 k-points) on 4 vCPUs (AMD EPYC).", "r²SCAN single point with band energies (8 atoms, 126 k-points, bands at 191 k-points): 8 s on 16 vCPUs (AMD EPYC).", "r²SCAN single point with band energies (8 atoms, 126 k-points, bands at 16 k-points): 10 s on 4 vCPUs (AMD EPYC).", "r²SCAN+SOC single point with band energies (8 atoms, 80 k-points, with a search for the band edges over many further k-points): 13 s on 16 vCPUs (AMD EPYC).", "Together these used 14 vCPU-minutes.", "Of these, the runs added for a study of the band edges with spin–orbit coupling (methods run: r²SCAN, r²SCAN+SOC) used 7.7 vCPU-minutes.", "A calculation may also rest on runs that weren't added for it."]}}